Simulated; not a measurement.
{"material": "amorphous SiO₂/largely crystalline HfO₂ with an oxide layer of 75% Sn and 25% Ag", "family": "dipole layers between amorphous silica and largely crystalline hafnia", "design": {"dopant": "Sn", "codopant": "Ag", "share": 25}, "added_cations_1e14_per_cm2": {"Ag": 1.81, "Sn": 5.44}, "method": "Learned potentials made this structure. NEP89 quenched the two films, and PET-MAD relaxed them, and then, with every mass set to 25 u, melted the middle of the stack at 5000 K, held it at 3200 K for 4.5 ps, cooled it to 1400 K in 9 ps and then to 100 K, and relaxed it. r²SCAN at 500 eV (PAW, Γ point, dipole correction) then relaxed it for up to 12 steps, towards 0.12 eV/Å. Atoms tagged 0 stayed where the potentials put them, and those tagged 2 moved as one body. The undoped stacks' and crystalline oxides' values were calculated beforehand in the DFT code, with the same PAW files. A threshold shift is the vacuum step of a blank, which is the same stack with a layer of HfO₂, less this stack's.", "check_against_measurements": "This method missed its check: for six elements, differences between mean shifts were 0.32 V off, where 0.25 was allowed and predicting no change gives 0.44. That supports a large change's direction, and not its size. The other quantities are unchecked. No measured shift was compared for Ag. No measured shift was compared for Sn.", "limits": "There is no silicon channel, gate metal or fixed charge, and the layer was put at the interface by hand. The potentials have no explicit long-range electrostatics. PET-MAD's energies favour large dipoles more than r²SCAN's do, so it probably exaggerates differences between layers. The slab's free faces can set its gap. The melt's height is fixed by an assumed volume for each oxide, which the added thickness mostly repeats.", "note": "This is one small glass. Its step scatters from glass to glass by 0.6 to 1.2 V, depending on the layer, so only the mean of many is a prediction. A state's shares are as the DFT code divides it among the atoms, and another division would give other shares.", "zero_of_the_shifts": "The blank only adds HfO₂ to HfO₂, which should shift nothing, yet its vacuum step lies 0.26 ± 0.05 V from that of the stack with no layer, for an unknown cause. So the zero of these shifts is unsure by about that much, and those from the blank were mostly more negative than the measured ones. This layer's mean shift is negative from the blank and positive from the stack with no layer, so the calculation doesn't show which way it moves a threshold.", "threshold_shift_of_all_cells_V": {"mean": -0.268, "standard_error": 0.071, "cells": 116, "mean_from_the_stack_with_no_layer": 0.018}, "r2SCAN": {"vacuum_step_hafnia_less_silica_eV": -2.113, "slab_gap_eV": 1.772, "highest_filled_state_shares": {"Si": 0.02, "O": 0.4, "Hf": 0.0, "Sn": 0.01, "Ag": 0.57}, "lowest_empty_state_shares": {"Si": 0.02, "O": 0.56, "Hf": 0.04, "Sn": 0.36, "Ag": 0.02}, "threshold_shift_V": 0.247, "largest_force_left_eV_per_angstrom": 0.089, "dopants": {"Ag": {"effective_coordination_number": 3.79, "oxygen_bond_angstrom": 2.396, "share_of_its_oxygens_on_Si": 0.75, "share_of_its_oxygens_on_Hf": 0.0}, "Sn": {"effective_coordination_number": 4.68, "oxygen_bond_angstrom": 2.017, "share_of_its_oxygens_on_Si": 0.43, "share_of_its_oxygens_on_Hf": 0.38}}, "Si_O_Si_bridges": 42, "oxygens_on_one_Si": 12, "O_O_bonds": 0}, "structure_from_the_learned_potentials": {"cell_angstrom": [10.5, 10.5, 29.0], "elements": "Si O O O O Si O Si O O O O O O O O Si O O O O Si Si O Si Si Si Si O O O O O O O O O Si O O O Si Si O O O Si O Si Si Si Si O O Si O O O O O O O Si Si O O Si Si O Si O O O O O O O Hf O O O O O O Hf Hf Hf Hf Hf Hf Hf O O Hf Hf Hf Hf Hf Hf Hf Hf Hf Hf O O O O O Hf O O O Hf O O Hf O O O O O O O O O O O O O Hf O O Hf O O O O O Hf O O O O O O O O Sn O O Sn Sn O Sn Ag Sn O O O O O Ag O Sn O", "tags": "000001100110010111111111100010001000000110111110011101001001010011111110221112121112121112222121111112212212211121221112221222122211222211122112111111111111111111111", "positions_angstrom": [[9.438, 1.567, 7.228], [3.667, 6.087, 7.388], [10.252, 8.343, 5.608], [7.912, 2.169, 7.381], [0.241, 3.894, 8.51], [10.257, 9.202, 11.699], [6.318, 9.705, 13.723], [0.986, 3.529, 7.136], [6.335, 0.138, 7.143], [6.746, 5.632, 11.33], [6.94, 2.209, 14.608], [3.45, 8.221, 8.911], [4.907, 9.695, 5.251], [1.484, 2.06, 10.449], [9.073, 8.654, 8.107], [2.745, 3.96, 11.598], [1.488, 4.87, 12.102], [6.539, 2.951, 11.268], [0.446, 5.113, 10.866], [8.986, 9.072, 12.644], [2.131, 6.285, 12.562], [6.357, 7.024, 10.609], [1.975, 4.84, 16.292], [0.365, 0.812, 17.796], [9.972, 4.85, 9.583], [6.342, 1.71, 7.498], [2.511, 9.424, 8.321], [1.383, 8.343, 5.811], [10.222, 8.129, 10.464], [2.467, 2.821, 7.258], [5.47, 8.047, 7.191], [5.261, 2.635, 6.682], [8.284, 4.195, 12.765], [9.355, 0.16, 6.448], [1.267, 4.969, 6.462], [10.402, 2.577, 6.372], [9.43, 6.233, 8.848], [3.481, 10.419, 5.663], [10.253, 1.352, 8.622], [1.753, 10.244, 9.441], [5.355, 6.583, 9.413], [2.72, 5.62, 6.141], [5.607, 9.622, 12.252], [8.62, 4.116, 10.131], [5.924, 1.78, 9.048], [2.981, 8.168, 14.302], [2.72, 2.365, 11.442], [7.583, 8.795, 5.863], [6.082, 9.27, 6.328], [5.719, 1.717, 10.633], [2.108, 6.833, 14.086], [9.117, 7.705, 9.382], [2.229, 6.995, 5.378], [10.14, 0.199, 10.948], [9.071, 9.065, 6.519], [2.196, 9.582, 5.092], [2.335, 1.623, 12.881], [1.453, 8.596, 7.417], [3.56, 4.339, 5.475], [7.636, 7.755, 9.985], [3.37, 10.364, 7.303], [1.205, 9.155, 12.363], [4.518, 7.212, 8.2], [3.714, 2.834, 6.162], [2.582, 5.367, 17.724], [5.837, 8.091, 11.702], [10.007, 6.339, 15.493], [7.552, 4.21, 11.363], [4.141, 1.875, 10.911], [0.633, 0.836, 9.851], [4.046, 9.884, 12.128], [3.457, 1.497, 5.232], [0.23, 9.848, 21.881], [3.734, 2.074, 22.089], [5.17, 7.984, 16.58], [5.423, 0.652, 19.707], [7.289, 8.85, 18.252], [7.233, 0.602, 23.47], [3.852, 2.993, 18.253], [7.229, 9.848, 21.883], [2.012, 0.728, 19.921], [5.386, 3.477, 20.343], [2.051, 3.326, 20.214], [5.481, 7.009, 23.901], [6.948, 4.618, 19.716], [3.732, 0.6, 23.468], [8.928, 2.406, 18.254], [7.348, 10.19, 19.774], [8.922, 7.636, 18.379], [1.981, 8.439, 22.365], [8.982, 3.192, 22.385], [8.98, 4.566, 23.854], [1.982, 1.752, 23.905], [5.688, 7.565, 18.433], [5.481, 8.439, 22.365], [0.221, 10.206, 19.815], [2.03, 2.028, 18.367], [5.532, 1.697, 18.012], [1.79, 7.391, 18.597], [3.672, 4.561, 19.663], [3.706, 9.892, 19.758], [7.23, 5.858, 23.48], [3.73, 5.859, 23.479], [5.572, 8.704, 20.211], [8.98, 7.008, 23.9], [5.48, 9.813, 23.832], [7.478, 0.973, 18.194], [1.979, 4.566, 23.854], [5.482, 3.191, 22.386], [7.494, 6.267, 18.628], [3.516, 0.378, 17.883], [3.692, 8.179, 18.644], [0.231, 5.858, 23.478], [3.718, 0.241, 14.872], [3.729, 4.599, 21.9], [0.232, 0.602, 23.468], [8.716, 5.538, 14.94], [9.011, 3.048, 16.464], [1.109, 0.308, 14.872], [0.23, 4.6, 21.899], [5.481, 4.567, 23.854], [7.232, 4.6, 21.899], [0.385, 3.259, 18.425], [0.231, 2.077, 22.09], [8.984, 9.811, 23.833], [1.98, 7.008, 23.899], [6.29, 0.321, 11.293], [3.731, 7.322, 22.084], [0.23, 7.322, 22.082], [8.981, 8.438, 22.366], [10.41, 6.35, 18.923], [8.917, 3.813, 20.019], [1.983, 3.191, 22.385], [8.982, 1.751, 23.907], [7.231, 7.322, 22.082], [7.233, 2.076, 22.091], [9.124, 0.877, 19.987], [9.714, 2.066, 13.976], [0.433, 4.669, 19.832], [5.484, 1.751, 23.908], [1.982, 9.813, 23.834], [5.188, 5.817, 19.345], [8.968, 8.729, 20.226], [3.726, 9.847, 21.88], [6.922, 3.343, 18.215], [0.416, 5.304, 16.346], [0.121, 8.854, 18.302], [7.13, 0.319, 15.157], [9.507, 7.574, 16.431], [0.509, 7.056, 14.43], [0.202, 9.788, 16.359], [1.106, 2.332, 14.366], [5.679, 0.343, 16.522], [3.863, 9.421, 16.273], [8.18, 7.147, 13.294], [2.59, 10.0, 13.436], [1.853, 8.696, 20.22], [2.136, 5.93, 20.067], [8.796, 10.167, 15.954], [0.872, 4.12, 13.409], [2.683, 5.663, 15.093], [8.406, 0.834, 12.594], [1.957, 8.67, 16.748], [8.476, 3.502, 14.604], [1.975, 3.176, 16.064]]}, "structure_after_r2SCAN": {"cell_angstrom": [10.5, 10.5, 29.0], "elements": "Si O O O O Si O Si O O O O O O O O Si O O O O Si Si O Si Si Si Si O O O O O O O O O Si O O O Si Si O O O Si O Si Si Si Si O O Si O O O O O O O Si Si O O Si Si O Si O O O O O O O Hf O O O O O O Hf Hf Hf Hf Hf Hf Hf O O Hf Hf Hf Hf Hf Hf Hf Hf Hf Hf O O O O O Hf O O O Hf O O Hf O O O O O O O O O O O O O Hf O O Hf O O O O O Hf O O O O O O O O Sn O O Sn Sn O Sn Ag Sn O O O O O Ag O Sn O", "tags": "000001100110010111111111100010001000000110111110011101001001010011111110221112121112121112222121111112212212211121221112221222122211222211122112111111111111111111111", "positions_angstrom": [[9.438, 1.567, 7.228], [3.667, 6.087, 7.388], [10.252, 8.343, 5.608], [7.912, 2.169, 7.381], [0.241, 3.894, 8.51], [10.119, 9.3, 11.687], [6.147, 9.69, 13.747], [0.986, 3.529, 7.136], [6.335, 0.138, 7.143], [6.809, 5.661, 11.379], [6.716, 2.248, 14.398], [3.45, 8.221, 8.911], [4.907, 9.695, 5.251], [1.469, 2.125, 10.407], [9.073, 8.654, 8.107], [2.668, 4.03, 11.675], [1.371, 4.912, 12.136], [6.409, 3.033, 11.178], [0.371, 5.12, 10.873], [8.818, 9.266, 12.596], [1.907, 6.343, 12.672], [6.342, 7.016, 10.617], [1.542, 4.944, 16.366], [-0.047, 1.014, 17.794], [9.941, 4.84, 9.562], [6.342, 1.71, 7.498], [2.511, 9.424, 8.321], [1.383, 8.343, 5.811], [10.116, 8.183, 10.498], [2.467, 2.821, 7.258], [5.47, 8.047, 7.191], [5.261, 2.635, 6.682], [8.337, 3.92, 12.645], [9.355, 0.16, 6.448], [1.267, 4.969, 6.462], [10.402, 2.577, 6.372], [9.43, 6.233, 8.848], [3.481, 10.419, 5.663], [10.253, 1.352, 8.622], [1.755, 10.254, 9.45], [5.332, 6.561, 9.432], [2.72, 5.62, 6.141], [5.499, 9.632, 12.239], [8.572, 4.105, 10.056], [5.865, 1.739, 9.039], [2.67, 8.26, 14.423], [2.647, 2.437, 11.455], [7.583, 8.795, 5.863], [6.082, 9.27, 6.328], [5.632, 1.745, 10.62], [1.785, 6.93, 14.177], [9.079, 7.702, 9.375], [2.229, 6.995, 5.378], [10.139, 0.293, 10.964], [9.071, 9.065, 6.519], [2.196, 9.582, 5.092], [2.181, 1.666, 12.865], [1.453, 8.596, 7.417], [3.56, 4.339, 5.475], [7.586, 7.754, 9.945], [3.37, 10.364, 7.303], [1.028, 9.161, 12.429], [4.518, 7.212, 8.2], [3.714, 2.834, 6.162], [2.034, 5.49, 17.832], [5.806, 8.11, 11.692], [9.599, 6.402, 15.455], [7.529, 4.188, 11.306], [4.061, 1.917, 10.949], [0.645, 0.865, 9.842], [3.922, 9.819, 12.107], [3.457, 1.497, 5.232], [-0.284, 10.101, 21.936], [3.22, 2.328, 22.144], [4.721, 8.197, 16.672], [4.93, 0.853, 19.733], [6.803, 9.086, 18.3], [6.719, 0.855, 23.525], [3.375, 3.175, 18.352], [6.714, 10.101, 21.938], [1.533, 0.942, 19.936], [4.872, 3.727, 20.423], [1.531, 3.56, 20.27], [4.966, 7.262, 23.956], [6.426, 4.868, 19.789], [3.218, 0.854, 23.523], [8.377, 2.687, 18.328], [6.88, 10.409, 19.825], [8.432, 7.858, 18.326], [1.467, 8.692, 22.42], [8.468, 3.446, 22.44], [8.465, 4.82, 23.91], [1.468, 2.005, 23.96], [5.206, 7.788, 18.525], [4.967, 8.692, 22.42], [-0.271, 10.415, 19.843], [1.531, 2.269, 18.391], [5.056, 1.902, 18.035], [1.288, 7.605, 18.673], [3.164, 4.769, 19.726], [3.216, 10.133, 19.793], [6.716, 6.112, 23.535], [3.216, 6.112, 23.534], [5.078, 8.922, 20.281], [8.466, 7.261, 23.956], [4.966, 10.066, 23.887], [7.0, 1.208, 18.277], [1.465, 4.82, 23.909], [4.968, 3.444, 22.441], [7.002, 6.525, 18.76], [3.08, 0.558, 17.871], [3.196, 8.399, 18.726], [-0.284, 6.111, 23.533], [3.553, 0.297, 14.812], [3.215, 4.852, 21.955], [-0.282, 0.855, 23.524], [8.377, 5.626, 14.734], [8.346, 3.309, 16.54], [0.97, 0.402, 14.936], [-0.284, 4.853, 21.954], [4.967, 4.82, 23.909], [6.717, 4.854, 21.954], [-0.14, 3.462, 18.48], [-0.283, 2.33, 22.145], [8.47, 10.064, 23.888], [1.466, 7.261, 23.954], [6.165, 0.36, 11.327], [3.217, 7.576, 22.139], [-0.284, 7.575, 22.137], [8.467, 8.691, 22.421], [9.91, 6.582, 18.961], [8.406, 4.074, 20.082], [1.469, 3.444, 22.44], [8.468, 2.004, 23.962], [6.717, 7.575, 22.138], [6.719, 2.33, 22.146], [8.667, 1.119, 20.02], [9.552, 2.127, 14.38], [-0.073, 4.903, 19.872], [4.97, 2.004, 23.963], [1.468, 10.067, 23.889], [4.669, 6.021, 19.351], [8.492, 8.971, 20.266], [3.212, 10.1, 21.936], [6.387, 3.574, 18.316], [-0.036, 5.317, 16.296], [-0.382, 9.072, 18.286], [6.754, 0.44, 15.169], [8.976, 7.524, 16.441], [0.181, 7.16, 14.495], [-0.156, 10.058, 16.36], [0.968, 2.394, 14.378], [5.312, 0.628, 16.521], [3.378, 9.572, 16.303], [7.853, 7.505, 13.424], [2.454, 10.039, 13.375], [1.322, 8.922, 20.268], [1.631, 6.165, 20.136], [8.408, 10.199, 15.984], [0.73, 4.126, 13.41], [2.322, 5.774, 15.223], [8.346, 0.985, 12.708], [1.494, 8.836, 16.798], [8.216, 3.578, 14.586], [1.628, 3.282, 16.176]]}, "run_times": ["melt and quench of 2 cells with the learned potential PET-MAD, 64 runs (165 atoms): 2,189 to 5,012 s each on 4 vCPUs (AMD EPYC, Intel Xeon).", "r²SCAN relaxation, 127 runs (165 atoms): 136 to 1,533 s each on 16 vCPUs (AMD EPYC, Intel Xeon).", "HSE06 single point, 4 runs (165 atoms): 758 to 1,166 s each on 16 vCPUs (Intel Xeon)."]}